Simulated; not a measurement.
{"formula": "LaZnC", "space_group": "C2/m", "property": "magnetic ground state among collinear orders", "method": {"name": "r²SCAN", "program": "dft", "known_error": "On metals with no moment on V to Ni or in an f shell in our tests, it told rightly whether a magnet has a net moment or is an antiferromagnet in 4 of 7, gave moments to 7 of 18 that have no magnetic order, and made weak magnets' moments several times too large. Its competing phases and elements may have used one too. Put on one zero, their energies agreed within 0.13 meV per atom in nine of ten, but about one magnetic run in fifty ended in another state."}, "notes": ["This is the lowest state found from two collinear starts."], "caution": "Some of these results are doubtful; see the notes after them.", "structure": {"cell": {"a": 7.722, "b": 4.014, "c": 8.134, "beta": 104.44}, "sites": [["La", "4i", 0.0868, 0, 0.302], ["Zn", "4i", 0.3397, 0, 0.0014], ["C", "4i", 0.4158, 0, 0.4583]], "relaxed_in": "r²SCAN", "starting_structure": "a calculated one from the Alexandria database"}, "values": {"magnetic_order": "ferromagnetic", "kind_of_order_is_decided_in_this_method": false, "net_moment_μB_per_formula_unit": 0.22, "magnetisation_T": 0.042, "spin_polarisation_at_fermi_level_percent": -9}, "ground_state": {"method": "r²SCAN", "program": "dft", "energy_above_hull_meV_per_atom": 26}, "notes_on_the_results": {"notes": ["The polarisation is averaged over about 0.1 eV, and is negative since it favours the minority spin.", "The magnetic order is undecided, since no order with opposed spins was tried. The values are for parallel spins. The moment lies between the atoms. DFT often gives a metal weak moments that the real one lacks, so this one's may not be real."]}}